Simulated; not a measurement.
{"material": "amorphous SiO₂/largely crystalline HfO₂ with an oxide layer of 75% Sn and 25% W", "family": "dipole layers between amorphous silica and largely crystalline hafnia", "design": {"dopant": "Sn", "codopant": "W", "share": 25}, "added_cations_1e14_per_cm2": {"Sn": 5.44, "W": 1.81}, "method": "Learned potentials made this structure. NEP89 quenched the two films, and PET-MAD relaxed them, and then, with every mass set to 25 u, melted the middle of the stack at 5000 K, held it at 3200 K for 4.5 ps, cooled it to 1400 K in 9 ps and then to 100 K, and relaxed it. r²SCAN at 500 eV (PAW, Γ point, dipole correction) then relaxed it for up to 12 steps, towards 0.12 eV/Å. Atoms tagged 0 stayed where the potentials put them, and those tagged 2 moved as one body. The undoped stacks' and crystalline oxides' values were calculated beforehand in the DFT code, with the same PAW files. A threshold shift is the vacuum step of a blank, which is the same stack with a layer of HfO₂, less this stack's.", "check_against_measurements": "This method missed its check: for six elements, differences between mean shifts were 0.32 V off, where 0.25 was allowed and predicting no change gives 0.44. That supports a large change's direction, and not its size. The other quantities are unchecked. No measured shift was compared for Sn. No measured shift was compared for W.", "limits": "There is no silicon channel, gate metal or fixed charge, and the layer was put at the interface by hand. The potentials have no explicit long-range electrostatics. PET-MAD's energies favour large dipoles more than r²SCAN's do, so it probably exaggerates differences between layers. The slab's free faces can set its gap. The melt's height is fixed by an assumed volume for each oxide, which the added thickness mostly repeats.", "note": "This is one small glass. Its step scatters from glass to glass by 0.6 to 1.2 V, depending on the layer, so only the mean of many is a prediction. A state's shares are as the DFT code divides it among the atoms, and another division would give other shares.", "zero_of_the_shifts": "The blank only adds HfO₂ to HfO₂, which should shift nothing, yet its vacuum step lies 0.26 ± 0.05 V from that of the stack with no layer, for an unknown cause. So the zero of these shifts is unsure by about that much, and those from the blank were mostly more negative than the measured ones. This layer's mean shift is negative from the blank and positive from the stack with no layer, so the calculation doesn't show which way it moves a threshold.", "threshold_shift_of_all_cells_V": {"mean": -0.111, "standard_error": 0.076, "cells": 116, "mean_from_the_stack_with_no_layer": 0.153}, "r2SCAN": {"vacuum_step_hafnia_less_silica_eV": -0.787, "slab_gap_eV": 2.868, "highest_filled_state_shares": {"O": 0.95, "Si": 0.0, "Hf": 0.05, "Sn": 0.0, "W": 0.0}, "lowest_empty_state_shares": {"O": 0.58, "Si": 0.04, "Hf": 0.03, "Sn": 0.31, "W": 0.04}, "threshold_shift_V": -1.035, "largest_force_left_eV_per_angstrom": 0.094, "dopants": {"Sn": {"effective_coordination_number": 4.46, "oxygen_bond_angstrom": 1.985, "share_of_its_oxygens_on_Si": 0.6, "share_of_its_oxygens_on_Hf": 0.28}, "W": {"effective_coordination_number": 4.59, "oxygen_bond_angstrom": 1.84, "share_of_its_oxygens_on_Si": 0.11, "share_of_its_oxygens_on_Hf": 0.33}}, "Si_O_Si_bridges": 38, "oxygens_on_one_Si": 20, "O_O_bonds": 0}, "structure_from_the_learned_potentials": {"cell_angstrom": [10.5, 10.5, 29.0], "elements": "O O Si O O O O O O Si Si Si Si O O Si O Si O O O Si Si O O Si O O Si O O O O Si O Si Si O O Si O O O O O O O O Si O O O Si O O O O Si Si Si Si O Si Si O O O O O Si O O Hf O O Hf O Hf Hf O O O Hf Hf O O Hf O Hf O Hf O O O Hf O Hf O O O O O Hf O O O O O O O O O O O O O O O O Hf O O Hf Hf O O O Hf O O Hf Hf O O O Hf O O Hf Hf O Hf Hf Hf O O Sn O O O O Sn Sn W W Sn O Sn O O O O O Sn O O O O O O", "tags": "11001001010010001110111011101010100111100110100101100101011000010011101021212121212121112222221211111221222211121111211111121122221122221221212211111111111111111111111111", "positions_angstrom": [[1.093, 5.361, 11.426], [4.342, 8.446, 9.717], [0.344, 5.976, 5.975], [9.718, 9.804, 5.164], [4.774, 2.852, 10.548], [4.152, 6.838, 7.662], [7.251, 0.693, 5.048], [0.792, 2.347, 12.887], [0.529, 8.757, 7.282], [8.391, 9.733, 10.49], [0.458, 9.596, 8.654], [3.5, 6.407, 6.235], [1.182, 6.598, 12.512], [6.832, 5.11, 6.525], [0.654, 3.058, 7.707], [5.507, 4.121, 6.393], [7.077, 10.014, 9.533], [8.799, 7.804, 13.067], [7.981, 5.932, 8.757], [6.113, 8.684, 7.668], [1.84, 2.438, 9.99], [5.782, 3.45, 9.412], [7.206, 5.982, 10.138], [4.323, 5.068, 5.778], [0.388, 10.288, 12.052], [1.684, 9.499, 11.4], [3.397, 3.891, 12.514], [5.189, 3.599, 7.901], [0.594, 2.114, 8.995], [5.562, 2.706, 5.521], [6.526, 7.392, 10.432], [8.28, 10.356, 7.251], [5.62, 9.248, 11.983], [6.818, 10.139, 7.934], [4.544, 0.043, 5.132], [3.058, 1.954, 19.381], [4.854, 3.243, 12.139], [4.428, 6.909, 12.035], [9.58, 9.292, 9.478], [5.759, 1.071, 5.685], [3.595, 9.379, 7.282], [9.227, 1.061, 13.843], [7.173, 2.599, 9.585], [9.48, 6.137, 6.905], [4.501, 2.207, 18.706], [8.721, 3.647, 7.255], [3.735, 7.748, 5.273], [1.606, 9.376, 9.786], [0.486, 8.895, 5.648], [9.786, 2.526, 9.865], [8.308, 5.647, 11.244], [1.92, 6.02, 6.453], [4.563, 8.34, 8.086], [8.494, 0.715, 11.125], [1.916, 9.595, 5.203], [5.988, 4.942, 9.981], [0.292, 7.362, 5.079], [5.165, 7.983, 11.059], [8.387, 2.251, 10.646], [8.717, 0.44, 5.78], [3.476, 9.358, 5.654], [0.119, 4.393, 5.496], [10.071, 3.192, 6.49], [0.224, 0.874, 13.26], [9.642, 1.796, 5.778], [0.574, 0.648, 8.278], [1.784, 7.983, 11.926], [5.198, 1.887, 12.937], [6.888, 2.045, 16.182], [8.234, 5.179, 7.392], [8.431, 8.667, 11.737], [5.866, 0.78, 7.281], [6.603, 5.865, 22.425], [4.379, 7.654, 15.107], [4.854, 6.979, 22.134], [6.622, 6.612, 18.542], [6.602, 4.492, 23.898], [5.016, 4.081, 19.808], [1.356, 3.202, 23.526], [1.37, 7.965, 18.307], [3.105, 4.493, 23.896], [6.494, 0.295, 20.159], [8.355, 8.452, 23.521], [6.34, 4.267, 16.037], [1.357, 9.707, 21.939], [8.208, 8.06, 18.018], [8.374, 4.122, 19.85], [6.692, 2.908, 20.113], [3.103, 5.865, 22.423], [3.104, 9.742, 23.897], [10.104, 0.619, 22.421], [10.104, 4.495, 23.898], [3.104, 2.052, 23.952], [6.604, 7.302, 23.95], [1.245, 9.378, 19.769], [1.356, 4.456, 21.942], [10.16, 6.761, 18.433], [10.185, 5.576, 20.292], [8.494, 2.82, 18.199], [7.728, 6.639, 13.678], [4.728, 5.69, 18.528], [8.352, 4.457, 21.943], [8.355, 3.201, 23.525], [1.637, 2.42, 18.724], [10.104, 2.054, 23.95], [3.103, 7.301, 23.948], [4.854, 1.73, 22.135], [10.104, 7.304, 23.949], [6.115, 3.811, 17.894], [5.31, 10.401, 17.76], [8.875, 8.739, 14.39], [8.353, 9.706, 21.937], [10.149, 0.32, 20.264], [9.982, 8.316, 19.893], [4.584, 8.055, 17.832], [6.458, 8.238, 19.823], [8.354, 6.981, 22.134], [3.158, 8.436, 19.997], [6.605, 5.496, 20.289], [6.627, 1.694, 18.355], [4.663, 10.359, 14.846], [2.711, 1.737, 16.326], [10.067, 1.596, 18.641], [6.604, 0.616, 22.425], [2.957, 5.676, 20.355], [3.029, 0.468, 20.078], [10.104, 9.745, 23.891], [1.355, 8.452, 23.522], [4.854, 9.703, 21.94], [1.356, 1.733, 22.134], [8.242, 9.418, 19.702], [1.324, 4.24, 19.906], [4.855, 4.454, 21.94], [6.605, 2.052, 23.951], [6.605, 9.743, 23.896], [4.855, 8.449, 23.524], [2.119, 6.125, 13.748], [8.354, 1.732, 22.134], [3.104, 0.616, 22.426], [3.01, 6.814, 18.727], [1.354, 6.982, 22.133], [4.904, 9.516, 19.597], [10.103, 5.867, 22.426], [4.855, 3.201, 23.523], [3.154, 3.189, 20.443], [1.403, 5.456, 18.299], [7.805, 4.74, 12.9], [8.292, 3.052, 12.026], [10.318, 1.623, 16.479], [0.959, 0.033, 18.032], [6.854, 6.179, 16.454], [4.57, 0.062, 12.908], [4.082, 6.002, 13.753], [1.646, 0.423, 16.28], [4.87, 9.053, 16.162], [1.67, 3.515, 11.612], [9.937, 6.747, 16.454], [8.697, 2.064, 15.421], [2.924, 10.416, 11.903], [5.823, 4.437, 12.702], [6.615, 8.854, 15.964], [1.138, 0.262, 14.497], [10.121, 3.056, 20.085], [8.271, 7.585, 15.909], [8.395, 5.582, 18.506], [10.164, 6.929, 12.937], [8.337, 0.364, 18.334], [8.052, 3.935, 14.769], [2.796, 9.561, 16.387], [4.69, 4.762, 15.128]]}, "structure_after_r2SCAN": {"cell_angstrom": [10.5, 10.5, 29.0], "elements": "O O Si O O O O O O Si Si Si Si O O Si O Si O O O Si Si O O Si O O Si O O O O Si O Si Si O O Si O O O O O O O O Si O O O Si O O O O Si Si Si Si O Si Si O O O O O Si O O Hf O O Hf O Hf Hf O O O Hf Hf O O Hf O Hf O Hf O O O Hf O Hf O O O O O Hf O O O O O O O O O O O O O O O O Hf O O Hf Hf O O O Hf O O Hf Hf O O O Hf O O Hf Hf O Hf Hf Hf O O Sn O O O O Sn Sn W W Sn O Sn O O O O O Sn O O O O O O", "tags": "11001001010010001110111011101010100111100110100101100101011000010011101021212121212121112222221211111221222211121111211111121122221122221221212211111111111111111111111111", "positions_angstrom": [[0.884, 5.285, 11.333], [4.313, 8.451, 9.701], [0.344, 5.976, 5.975], [9.718, 9.804, 5.164], [4.843, 2.753, 10.518], [4.152, 6.838, 7.662], [7.251, 0.693, 5.048], [0.747, 2.238, 12.823], [0.529, 8.757, 7.282], [8.383, 9.747, 10.449], [0.458, 9.596, 8.654], [3.5, 6.407, 6.235], [1.007, 6.53, 12.409], [6.832, 5.11, 6.525], [0.654, 3.058, 7.707], [5.507, 4.121, 6.393], [7.048, 10.023, 9.529], [8.69, 7.827, 13.023], [7.955, 5.923, 8.754], [6.113, 8.684, 7.668], [1.892, 2.407, 9.959], [5.801, 3.432, 9.395], [7.16, 5.974, 10.124], [4.323, 5.068, 5.778], [0.294, 10.233, 11.863], [1.62, 9.418, 11.332], [3.323, 3.911, 12.329], [5.189, 3.599, 7.901], [0.63, 2.109, 8.985], [5.562, 2.706, 5.521], [6.476, 7.379, 10.412], [8.28, 10.356, 7.251], [5.553, 9.194, 11.987], [6.818, 10.139, 7.934], [4.544, 0.043, 5.132], [2.723, 1.63, 19.105], [4.782, 3.199, 12.088], [4.348, 6.831, 11.954], [9.57, 9.272, 9.45], [5.759, 1.071, 5.685], [3.595, 9.379, 7.282], [9.074, 0.987, 13.635], [7.233, 2.644, 9.499], [9.48, 6.137, 6.905], [4.156, 1.898, 18.412], [8.721, 3.647, 7.255], [3.735, 7.748, 5.273], [1.628, 9.312, 9.72], [0.486, 8.895, 5.648], [9.862, 2.59, 9.893], [8.248, 5.641, 11.238], [1.92, 6.02, 6.453], [4.563, 8.34, 8.086], [8.521, 0.748, 11.013], [1.916, 9.595, 5.203], [5.953, 4.918, 9.991], [0.292, 7.362, 5.079], [5.101, 7.939, 11.043], [8.416, 2.29, 10.585], [8.717, 0.44, 5.78], [3.476, 9.358, 5.654], [0.119, 4.393, 5.496], [10.071, 3.192, 6.49], [0.082, 0.78, 13.102], [9.642, 1.796, 5.778], [0.574, 0.648, 8.278], [1.666, 7.894, 11.836], [5.024, 1.859, 12.95], [6.584, 1.77, 15.846], [8.234, 5.179, 7.392], [8.352, 8.707, 11.703], [5.866, 0.78, 7.281], [6.234, 5.522, 22.116], [4.092, 7.483, 14.906], [4.486, 6.635, 21.825], [6.243, 6.324, 18.26], [6.233, 4.149, 23.588], [4.663, 3.76, 19.504], [0.987, 2.858, 23.216], [1.016, 7.639, 18.005], [2.736, 4.149, 23.587], [6.145, -0.026, 19.881], [7.986, 8.108, 23.212], [5.996, 3.991, 15.76], [0.988, 9.364, 21.629], [7.819, 7.793, 17.735], [8.017, 3.817, 19.533], [6.355, 2.581, 19.797], [2.734, 5.522, 22.113], [2.735, 9.399, 23.588], [9.736, 0.275, 22.112], [9.735, 4.152, 23.588], [2.736, 1.708, 23.642], [6.236, 6.958, 23.641], [0.881, 9.024, 19.48], [0.987, 4.113, 21.632], [9.829, 6.414, 18.129], [9.83, 5.227, 19.973], [8.172, 2.528, 17.848], [7.589, 6.636, 13.595], [4.369, 5.362, 18.22], [7.984, 4.113, 21.633], [7.986, 2.858, 23.215], [1.289, 2.085, 18.468], [9.736, 1.71, 23.64], [2.735, 6.958, 23.638], [4.486, 1.387, 21.825], [9.736, 6.961, 23.64], [5.783, 3.504, 17.596], [4.996, 10.114, 17.524], [8.73, 8.691, 14.383], [7.984, 9.363, 21.628], [9.771, -0.038, 19.969], [9.619, 7.965, 19.586], [4.327, 7.762, 17.614], [6.128, 7.911, 19.597], [7.985, 6.638, 21.824], [2.801, 8.092, 19.704], [6.231, 5.163, 19.981], [6.287, 1.393, 18.055], [4.368, 10.253, 14.765], [2.43, 1.469, 16.149], [9.717, 1.273, 18.374], [6.235, 0.272, 22.115], [2.581, 5.35, 20.032], [2.695, 0.14, 19.785], [9.735, 9.401, 23.581], [0.987, 8.108, 23.212], [4.485, 9.36, 21.631], [0.987, 1.39, 21.825], [7.9, 9.109, 19.423], [0.972, 3.904, 19.599], [4.486, 4.111, 21.63], [6.236, 1.708, 23.641], [6.236, 9.399, 23.587], [4.486, 8.106, 23.214], [1.906, 5.995, 13.633], [7.985, 1.389, 21.824], [2.735, 0.272, 22.116], [2.663, 6.49, 18.411], [0.985, 6.638, 21.823], [4.565, 9.166, 19.382], [9.735, 5.524, 22.116], [4.486, 2.857, 23.214], [2.809, 2.862, 20.165], [1.048, 5.121, 17.983], [7.732, 4.709, 12.869], [8.27, 3.059, 11.971], [10.068, 1.374, 16.256], [0.6, -0.294, 17.776], [6.486, 5.914, 16.166], [4.47, 0.016, 12.856], [3.859, 5.88, 13.627], [1.375, 0.148, 16.079], [4.596, 8.869, 15.993], [1.542, 3.474, 11.559], [9.556, 6.414, 16.168], [8.449, 1.887, 15.249], [2.835, 10.328, 11.868], [5.755, 4.359, 12.713], [6.322, 8.656, 15.685], [0.929, 0.021, 14.291], [9.752, 2.724, 19.796], [7.927, 7.354, 15.683], [8.022, 5.303, 18.22], [10.02, 6.924, 12.855], [7.981, 0.069, 18.05], [7.878, 3.799, 14.68], [2.52, 9.284, 16.23], [4.301, 4.539, 14.97]]}, "run_times": ["melt and quench of 2 cells with the learned potential PET-MAD, 64 runs (170 atoms): 2,104 to 5,144 s each on 4 vCPUs (AMD EPYC, Intel Xeon).", "r²SCAN relaxation, 128 runs (170 atoms): 124 to 938 s each on 16 vCPUs (AMD EPYC, Intel Xeon).", "HSE06 single point, 3 runs (170 atoms): 432 to 1,078 s each on 16 vCPUs (AMD EPYC, Intel Xeon)."]}